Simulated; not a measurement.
{"formula": "BiNiAtO6", "space_group": "P-31c", "property": "relaxed structure and formation energy", "method": {"name": "r²SCAN+U (U = 2.4 eV on Ni)", "program": "dft", "known_error": "On oxides and halides with a U in our tests, it missed measured formation enthalpies by 0.03 eV per atom and volumes by 1% on average."}, "notes": ["DFT took every step of the relaxation. No distortion of lower symmetry was looked for, except any that an order of spins or orbitals brings, so the crystal may be unstable against one.", "The values with spin–orbit coupling rest on a further run, with no atom moved and the spins started along c. All the others leave it out. In our tests on four compounds of Pb, formation energies lay 0.12 eV per atom below measured enthalpies on average without the coupling, and 0.03 below with it.", "The hull is built from a list of measured and predicted phases of these elements, in the same method. Most of those were relaxed by a learned potential and then loosely by DFT, which in a few left the potential's cell as it was.", "The energies of the metals with a U, and of O₂, F₂ and Cl₂, each have a shift that is fitted to measured formation enthalpies.", "Our list of phases has no other structure of this formula, so none was compared.", "Nearly all the compounds of At from which the hull is built are copies of like elements' compounds, so a missing competing phase is likelier than usual.", "Spin–orbit coupling, left out unless a result names it, is strong in At. In our r²SCAN tests it raised four astatides' formation energies by 0.2 eV per At atom, lowered KAtF₄'s by as much, and narrowed the astatides' gaps by up to 0.9 eV.", "Astatine has no stable isotope, so this crystal is radioactive.", "Its gap is called direct or indirect in the zone of the magnetic cell, which is twice as large as the crystal's primitive cell and folds its bands.", "In our tests on oxides of divalent Mn or Ni, the gap in r²SCAN with a U was mostly too narrow, by up to 1.8 eV.", "r²SCAN+U can choose the wrong magnetic order, or give one to a crystal that really has none."], "caution": "Some of these results are doubtful; see the notes after them.", "values": {"formation_energy_eV_per_atom": -0.809, "energy_above_hull_meV_per_atom": 83, "band_gap_eV": 0.54, "gap_is_direct": false, "least_direct_gap_eV": 0.69, "density_g_per_cm3": 7.82, "volume_Å3_per_atom": 13.54, "magnetic_order": "antiferromagnetic", "kind_of_order_is_decided_in_this_method": true, "net_moment_μB_per_formula_unit": 0.0, "formation_energy_with_spin_orbit_eV_per_atom": -0.666, "band_gap_with_spin_orbit_eV": 0.52, "dimensions_of_bonding": 3, "is_polar": false, "nearest_neighbours_Å": {"At–O": 2.01, "Ni–O": 2.05, "Bi–O": 2.36}, "neighbours": {"Bi": "6 O at 2.36 Å [BiO₆ octahedron]", "Ni": "6 O at 2.05 Å [NiO₆ octahedron, angles 81 to 93°]", "At": "6 O at 2.01 Å", "O": "1 At at 2.01 Å, 1 Ni at 2.05 Å (At–O–Ni 98°) and 1 Bi at 2.36 Å"}, "shortest_distances_of_other_pairs_Å": {"Bi–Ni": 3.95}, "lowest_mixture_of_other_formulas": [{"formula": "BiAtO4", "space_group": "Pca2_1", "share_of_atoms": 0.667, "formation_energy_eV_per_atom": -0.92, "structure_is_by_analogy": true}, {"formula": "Ni7O8", "space_group": "Fm-3m", "share_of_atoms": 0.238, "formation_energy_eV_per_atom": -1.166, "structure_is_from": "our own calculations"}, {"formula": "O2", "share_of_atoms": 0.095}], "energy_above_that_mixture_meV_per_atom": 83}, "structure": {"cell": {"a": 5.309, "c": 9.983}, "sites": [["Bi", "2b", 0, 0, 0], ["Ni", "2c", "1/3", "2/3", 0.25], ["At", "2d", "2/3", "1/3", 0.25], ["O", "12i", 0.0062, 0.3645, 0.6384]], "relaxed_in": "r²SCAN+U (U = 2.4 eV on Ni)", "before_relaxation": {"source": "a guess, made by putting other elements into another crystal's structure, with its cell estimated from like compounds, by learned potentials and a fit to DFT's volumes", "space_group": "P-31c", "cell": {"a": 5.236, "c": 9.872}, "sites": [["Bi", "2b", 0, 0, 0], ["Ni", "2c", "1/3", "2/3", 0.25], ["At", "2d", "2/3", "1/3", 0.25], ["O", "12i", 0.022, 0.3784, 0.6419]]}}, "notes_on_the_results": {"notes": ["Through its 6 O, Bi shares corners with 6 Ni and 6 At. Through its 6 O, Ni shares edges with 3 At, and corners with 6 Bi. Through its 6 O, At shares edges with 3 Ni, and corners with 6 Bi.", "The formation energy is relative to rhombohedral Bi, Ni's fitted energy, solid At₂ (a calculated form, as the solid has never been made) and O₂'s fitted energy.", "The relaxed crystal is itself among the listed phases, one built by analogy with a form of BiNiIO₆.", "Occupations of the d shells' natural orbitals, out of 1 for each spin, with U = 2.4 eV on Ni: Ni, majority 1.00 × 2, 0.99 × 3 and minority 0.99 × 2, 0.98, 0.16 × 2.", "Spin–orbit coupling changes the gap by at most a third, and on average narrows the direct gaps by under a third of the least one, so the bands are taken not to be inverted by it. Its band edges weren't searched for again with spin–orbit coupling, so its gap with that may be too wide."]}, "run_times": {"relaxation_and_ground_state": ["r²SCAN+U single point, 8 runs (18 atoms): from 19 s (75 k-points, light settings) to 44 s (100 k-points, spin-polarised, light settings) on 4 vCPUs, summing to 4.7 min.", "r²SCAN+U single point, 8 runs: from 14 s (18 atoms, 500 k-points) to 93 s (36 atoms, 96 k-points, spin-polarised) on 16 vCPUs, summing to 4.6 min.", "r²SCAN+U relaxation, 3 runs (18 atoms): from 29 s (75 k-points, spin-polarised, 2 steps) to 74 s (75 k-points, 14 steps) on 16 vCPUs (Intel Xeon), summing to 2.9 min.", "r²SCAN+U single point with band energies, 4 runs (36 atoms, spin-polarised): from 54 s (24 k-points, bands at 15 k-points) to 4.0 min (96 k-points, bands at 94 k-points) on 16 vCPUs, summing to 8.2 min.", "r²SCAN+U+SOC single point with band energies (36 atoms, 24 k-points, bands at 15 k-points): 13 min on 16 vCPUs (Intel Xeon).", "Together these used 7.9 vCPU-hours."]}}